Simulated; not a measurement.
{"series": "Responses to fields and strains: AlN with n Zn on cation sites and n Si on cation sites, in a cell of 48 formula units, as a film at -2% strain", "what_changes": "the number n", "about": "These values are gathered from the members' own records, and the series may have further members that aren't given here. A pair of members is compared in the methods that have both. The methods disagree on it if two put it in opposite orders, each by more than any stated margin, and it's otherwise too close to tell if one is within that margin. Signs are counted likewise. A percentage is null where the mean size is within the margin. Agreement between methods doesn't show that they're right.", "quantities": [{"quantity": "the wurtzite phase's static permittivity along c", "methods_and_checks": ["DFT, for one domain at 0 K, from structures that the learned potential PET-MAD proposed. Each functional has its own relaxations. Against measurements, the static permittivity of stress-free cells in r²SCAN+rVV10 had errors of −35 to +15% (9 values) in AlN and its alloys."], "members": [{"member": "n = 0 (Al48N48)", "r²SCAN+rVV10": 8.81, "r²SCAN": 8.84, "PBEsol": 9.41, "LDA": 9.16}, {"member": "n = 4 (Al40Zn4Si4N48)", "r²SCAN+rVV10": 9.2, "r²SCAN": 9.25, "PBEsol": 9.84, "LDA": 9.56}, {"member": "n = 8 (Al32Zn8Si8N48)", "r²SCAN+rVV10": 9.39, "r²SCAN": 9.44, "PBEsol": 10.02, "LDA": 9.73}], "agreement": {"margin": 0.05, "all methods": {"on_each_member's_sign": {"agree": 3, "disagree": 0}, "on_each_pair's_order": {"agree": 3, "disagree": 0}}, "r²SCAN against r²SCAN+rVV10": {"on_each_member's_sign": {"agree": 3, "disagree": 0}, "on_each_pair's_order": {"agree": 3, "disagree": 0}, "mean_difference": 0.0433, "mean_absolute_difference_as_percent_of_the_mean_size": 0.5, "mean_absolute_difference_in_changes_between_members_as_percent_of_their_mean_size": 3.4}, "PBEsol against r²SCAN+rVV10": {"on_each_member's_sign": {"agree": 3, "disagree": 0}, "on_each_pair's_order": {"agree": 3, "disagree": 0}, "mean_difference": 0.623, "mean_absolute_difference_as_percent_of_the_mean_size": 6.8, "mean_absolute_difference_in_changes_between_members_as_percent_of_their_mean_size": 6.9}, "LDA against r²SCAN+rVV10": {"on_each_member's_sign": {"agree": 3, "disagree": 0}, "on_each_pair's_order": {"agree": 3, "disagree": 0}, "mean_difference": 0.35, "mean_absolute_difference_as_percent_of_the_mean_size": 3.8, "mean_absolute_difference_in_changes_between_members_as_percent_of_their_mean_size": 3.4}}}, {"quantity": "the wurtzite phase's e33, in C/m²", "methods_and_checks": ["DFT, for one domain at 0 K, from structures that the learned potential PET-MAD proposed. Each functional has its own relaxations. Against measurements, the constants e of stress-free cells in r²SCAN+rVV10 had errors of −13 to +24% (14 values) in AlN and its alloys."], "members": [{"member": "n = 0 (Al48N48)", "r²SCAN+rVV10": 1.18, "r²SCAN": 1.13, "PBEsol": 1.24, "LDA": 1.3}, {"member": "n = 4 (Al40Zn4Si4N48)", "r²SCAN+rVV10": 1.06, "r²SCAN": 1.02, "PBEsol": 1.13, "LDA": 1.19}, {"member": "n = 8 (Al32Zn8Si8N48)", "r²SCAN+rVV10": 0.89, "r²SCAN": 0.83, "PBEsol": 0.94, "LDA": 1.01}], "agreement": {"margin": 0.015, "all methods": {"on_each_member's_sign": {"agree": 3, "disagree": 0}, "on_each_pair's_order": {"agree": 3, "disagree": 0}}, "r²SCAN against r²SCAN+rVV10": {"on_each_member's_sign": {"agree": 3, "disagree": 0}, "on_each_pair's_order": {"agree": 3, "disagree": 0}, "mean_difference": -0.05, "mean_absolute_difference_as_percent_of_the_mean_size": 4.8, "mean_absolute_difference_in_changes_between_members_as_percent_of_their_mean_size": 6.9}, "PBEsol against r²SCAN+rVV10": {"on_each_member's_sign": {"agree": 3, "disagree": 0}, "on_each_pair's_order": {"agree": 3, "disagree": 0}, "mean_difference": 0.06, "mean_absolute_difference_as_percent_of_the_mean_size": 5.8, "mean_absolute_difference_in_changes_between_members_as_percent_of_their_mean_size": 6.9}, "LDA against r²SCAN+rVV10": {"on_each_member's_sign": {"agree": 3, "disagree": 0}, "on_each_pair's_order": {"agree": 3, "disagree": 0}, "mean_difference": 0.123, "mean_absolute_difference_as_percent_of_the_mean_size": 11.8, "mean_absolute_difference_in_changes_between_members_as_percent_of_their_mean_size": 3.4}}}, {"quantity": "the wurtzite phase's d33 with its plane clamped, in pm/V", "methods_and_checks": ["DFT, for one domain at 0 K, from structures that the learned potential PET-MAD proposed. Each functional has its own relaxations. Against measurements, the constants d of stress-free cells in r²SCAN+rVV10 had errors of −22 to +28% (9 values) in AlN and its alloys."], "members": [{"member": "n = 0 (Al48N48)", "r²SCAN+rVV10": 2.65, "r²SCAN": 2.56, "PBEsol": 3.0, "LDA": 3.0}, {"member": "n = 4 (Al40Zn4Si4N48)", "r²SCAN+rVV10": 2.43, "r²SCAN": 2.34, "PBEsol": 2.77, "LDA": 2.79}, {"member": "n = 8 (Al32Zn8Si8N48)", "r²SCAN+rVV10": 2.01, "r²SCAN": 1.91, "PBEsol": 2.28, "LDA": 2.3}], "agreement": {"margin": 0.05, "all methods": {"on_each_member's_sign": {"agree": 3, "disagree": 0}, "on_each_pair's_order": {"agree": 3, "disagree": 0}}, "r²SCAN against r²SCAN+rVV10": {"on_each_member's_sign": {"agree": 3, "disagree": 0}, "on_each_pair's_order": {"agree": 3, "disagree": 0}, "mean_difference": -0.0933, "mean_absolute_difference_as_percent_of_the_mean_size": 3.9, "mean_absolute_difference_in_changes_between_members_as_percent_of_their_mean_size": 1.6}, "PBEsol against r²SCAN+rVV10": {"on_each_member's_sign": {"agree": 3, "disagree": 0}, "on_each_pair's_order": {"agree": 3, "disagree": 0}, "mean_difference": 0.32, "mean_absolute_difference_as_percent_of_the_mean_size": 13.5, "mean_absolute_difference_in_changes_between_members_as_percent_of_their_mean_size": 12.5}, "LDA against r²SCAN+rVV10": {"on_each_member's_sign": {"agree": 3, "disagree": 0}, "on_each_pair's_order": {"agree": 3, "disagree": 0}, "mean_difference": 0.333, "mean_absolute_difference_as_percent_of_the_mean_size": 14.1, "mean_absolute_difference_in_changes_between_members_as_percent_of_their_mean_size": 10.9}}}, {"quantity": "the wurtzite phase's thickness coupling kt², in %", "methods_and_checks": ["DFT, for one domain at 0 K, from structures that the learned potential PET-MAD proposed. Each functional has its own relaxations. Against measurements, the coupling of stress-free cells in r²SCAN+rVV10 had errors of −4 to +94% (7 values) in AlN and its alloys."], "members": [{"member": "n = 0 (Al48N48)", "r²SCAN+rVV10": 3.9, "r²SCAN": 3.6, "PBEsol": 4.3, "LDA": 4.6}, {"member": "n = 4 (Al40Zn4Si4N48)", "r²SCAN+rVV10": 3.1, "r²SCAN": 2.8, "PBEsol": 3.5, "LDA": 3.8}, {"member": "n = 8 (Al32Zn8Si8N48)", "r²SCAN+rVV10": 2.1, "r²SCAN": 1.9, "PBEsol": 2.4, "LDA": 2.6}], "agreement": {"margin": 0.15, "all methods": {"on_each_member's_sign": {"agree": 3, "disagree": 0}, "on_each_pair's_order": {"agree": 3, "disagree": 0}}, "r²SCAN against r²SCAN+rVV10": {"on_each_member's_sign": {"agree": 3, "disagree": 0}, "on_each_pair's_order": {"agree": 3, "disagree": 0}, "mean_difference": -0.267, "mean_absolute_difference_as_percent_of_the_mean_size": 8.8, "mean_absolute_difference_in_changes_between_members_as_percent_of_their_mean_size": 5.6}, "PBEsol against r²SCAN+rVV10": {"on_each_member's_sign": {"agree": 3, "disagree": 0}, "on_each_pair's_order": {"agree": 3, "disagree": 0}, "mean_difference": 0.367, "mean_absolute_difference_as_percent_of_the_mean_size": 12.1, "mean_absolute_difference_in_changes_between_members_as_percent_of_their_mean_size": 5.6}, "LDA against r²SCAN+rVV10": {"on_each_member's_sign": {"agree": 3, "disagree": 0}, "on_each_pair's_order": {"agree": 3, "disagree": 0}, "mean_difference": 0.633, "mean_absolute_difference_as_percent_of_the_mean_size": 20.9, "mean_absolute_difference_in_changes_between_members_as_percent_of_their_mean_size": 11.1}}}, {"quantity": "the wurtzite phase's C33, in GPa", "methods_and_checks": ["DFT, for one domain at 0 K, from structures that the learned potential PET-MAD proposed. Each functional has its own relaxations. Against measurements, the stiffness of stress-free cells in r²SCAN+rVV10 had errors of −16 to +14% (19 values) in AlN and its alloys."], "members": [{"member": "n = 0 (Al48N48)", "r²SCAN+rVV10": 444.0, "r²SCAN": 443.0, "PBEsol": 412.0, "LDA": 432.0}, {"member": "n = 4 (Al40Zn4Si4N48)", "r²SCAN+rVV10": 437.0, "r²SCAN": 434.0, "PBEsol": 407.0, "LDA": 428.0}, {"member": "n = 8 (Al32Zn8Si8N48)", "r²SCAN+rVV10": 441.0, "r²SCAN": 438.0, "PBEsol": 414.0, "LDA": 437.0}], "agreement": {"margin": 1.5, "all methods": {"on_each_member's_sign": {"agree": 3, "disagree": 0}, "on_each_pair's_order": {"agree": 2, "disagree": 1}}, "r²SCAN against r²SCAN+rVV10": {"on_each_member's_sign": {"agree": 3, "disagree": 0}, "on_each_pair's_order": {"agree": 3, "disagree": 0}, "mean_difference": -2.33, "mean_absolute_difference_as_percent_of_the_mean_size": 0.5, "mean_absolute_difference_in_changes_between_members_as_percent_of_their_mean_size": 28.6}, "PBEsol against r²SCAN+rVV10": {"on_each_member's_sign": {"agree": 3, "disagree": 0}, "on_each_pair's_order": {"agree": 2, "disagree": 1}, "mean_difference": -29.7, "mean_absolute_difference_as_percent_of_the_mean_size": 6.7, "mean_absolute_difference_in_changes_between_members_as_percent_of_their_mean_size": 71.4}, "LDA against r²SCAN+rVV10": {"on_each_member's_sign": {"agree": 3, "disagree": 0}, "on_each_pair's_order": {"agree": 2, "disagree": 1}, "mean_difference": -8.33, "mean_absolute_difference_as_percent_of_the_mean_size": 1.9, "mean_absolute_difference_in_changes_between_members_as_percent_of_their_mean_size": 114.3}}}]}